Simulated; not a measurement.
{"formula": "InGeAsS", "space_group": "P3m1", "property": "lattice thermal conductivity", "of": {"temperature_K": 300}, "method": {"name": "the phonons' Boltzmann equation with three-phonon, four-phonon and isotope scattering, and wave-like tunnelling between branches, on forces from r²SCAN+rVV10", "program": "The DFT code, phono3py 4.13 and FourPhonon 1.3, with our own scripts for the force constants", "known_error": "In our test of r²SCAN+rVV10 near 300 K on 14 crystals of layers or chains, and none of molecules, it was typically a factor of 1.4 from the measured value, and mostly too high."}, "notes": ["The conductivity is a mean over directions, for the perfect lattice as it is at 0 K, whether or not that survives to this temperature.", "The force constants were fitted to the forces in 150 randomly displaced supercells, with Born charges found by perturbation theory with r²SCAN.", "Across weak bonds the value is the least sure: in three layered crystals, other random supercells moved it by 11 to 24%, and the ratio of the best direction to the worst by up to 37%.", "The strongest bonds set the cubic forces' share, which says little of a loosely held atom.", "The carriers' medians are weighted by the heat that each mode carries, and that of the free path needn't be the product of the other two. These medians follow whichever modes still carry the heat, so more scattering can raise them.", "The carriers' speed along a direction is only its part that way, and the figures that name no direction are of the mean.", "Branches are counted from the lowest at each wavevector.", "The phonons' mesh has 3,969 wavevectors, and a listed mode's share of the heat is that of all its equivalent wavevectors together. The modes nearest Γ also stand for the longer waves that the mesh misses, so their shares, and those of the lowest frequencies, depend on the mesh.", "The grains' walls are taken to scatter every phonon. The values by axis within one grain include tunnelling.", "The crystal is taken as perfectly ordered, and any mixing of its elements on one kind of site, as in a solid solution, would usually lower the conductivity, and greatly if their masses differ widely.", "Wavevectors q are in the reciprocal axes of the conventional cell."], "caution": "Some of these results are doubtful; see the notes after them.", "values": {"conductivity_W_per_m_K": 15, "conductivity_by_axis_W_per_m_K": {"a": 21, "b": 21, "c": 2.3}, "isotopically_pure_conductivity_W_per_m_K": 15, "conductivity_in_100_nm_grains_W_per_m_K": 7.9, "conductivity_by_axis_within_one_100_nm_grain_W_per_m_K": {"a": 11, "b": 11, "c": 1.1}, "frequency_below_which_heat_is_carried_in_100_nm_grains_cm-1": {"50%": 68, "90%": 112}, "percent_of_heat_by_the_lowest_three_branches_in_100_nm_grains": 54, "lattice_thermal_diffusivity_mm2_per_s": 9.7, "isochoric_heat_capacity_MJ_per_m3_K": 1.52, "heat_carriers": {"median_free_path_nm": 70, "median_speed_km_per_s": 2.0, "median_lifetime_ps": 33, "percent_of_heat_capacity_that_carries_half_the_heat": 4.1}, "heat_carriers_along_the_best_direction": {"median_speed_km_per_s": 1.8, "median_lifetime_ps": 32, "percent_of_heat_capacity_that_carries_half_the_heat": 2.6}, "heat_carriers_along_the_worst_direction": {"median_speed_km_per_s": 0.82, "median_lifetime_ps": 75, "percent_of_heat_capacity_that_carries_half_the_heat": 0.29}, "frequency_below_which_heat_is_carried_cm-1": {"50%": 58, "90%": 106}, "percent_of_heat_by_frequency_cm-1": {"0 to 20": 8, "20 to 40": 23, "40 to 60": 22, "60 to 80": 19, "80 to 100": 14, "100 to 120": 10, "over 120": 4}, "percent_of_heat_by_branch": {"1": 15, "2": 25, "3": 25, "4": 17, "5": 16, "6": 1, "7 to 12": 2}, "modes_that_carry_the_most_heat": [{"branch": 3, "at": "q = (1/21, 0, 0)", "equivalent_wavevectors": 6, "frequency_cm-1": 22, "speed_km_per_s": 4.5, "lifetime_ps": 160, "percent_of_heat": 2.8}, {"branch": 3, "at": "q = (1/21, 0, 1/9)", "equivalent_wavevectors": 6, "frequency_cm-1": 23, "speed_km_per_s": 3.9, "lifetime_ps": 240, "percent_of_heat": 2.7}, {"branch": 3, "at": "q = (1/21, 1/21, 1/9)", "equivalent_wavevectors": 12, "frequency_cm-1": 38, "speed_km_per_s": 3.9, "lifetime_ps": 73, "percent_of_heat": 1.3}, {"branch": 2, "at": "q = (0, 1/21, 1/9)", "equivalent_wavevectors": 6, "frequency_cm-1": 13, "speed_km_per_s": 2.3, "lifetime_ps": 330, "percent_of_heat": 1.2}, {"branch": 2, "at": "q = (1/21, 0, 0)", "equivalent_wavevectors": 6, "frequency_cm-1": 13, "speed_km_per_s": 2.7, "lifetime_ps": 200, "percent_of_heat": 1.2}, {"branch": 3, "at": "q = (1/21, 1/21, 0)", "equivalent_wavevectors": 6, "frequency_cm-1": 37, "speed_km_per_s": 4.1, "lifetime_ps": 100, "percent_of_heat": 1.1}, {"branch": 3, "at": "q = (0, 1/21, 1/9)", "equivalent_wavevectors": 6, "frequency_cm-1": 25, "speed_km_per_s": 4.2, "lifetime_ps": 80, "percent_of_heat": 1.1}, {"branch": 3, "at": "q = (2/21, 0, 1/9)", "equivalent_wavevectors": 6, "frequency_cm-1": 42, "speed_km_per_s": 3.9, "lifetime_ps": 100, "percent_of_heat": 0.9}], "heat_capacity_weighted_anharmonic_linewidth_percent_of_frequency": 0.58, "cubic_forces_at_classical_thermal_displacements_percent_of_harmonic": 17, "four_phonon_percent_of_heat_carrying_phonons_scattering": 11, "tunnelling_percent_of_conductivity": 0}, "structure": {"cell": {"a": 3.823, "c": 7.975}, "sites": [["In", "1a", 0, 0, 0], ["Ge", "1a", 0, 0, 0.329], ["As", "1b", "1/3", "2/3", 0.468], ["S", "1c", "2/3", "1/3", 0.8502]], "relaxed_in": "r²SCAN+rVV10", "starting_structure": "a calculated one from the Alexandria database"}, "ground_state": {"method": "r²SCAN+rVV10", "program": "dft", "energy_above_hull_meV_per_atom": 56, "magnetic_order": "none"}, "notes_on_the_results": {"notes": ["The conductivity would be 15% higher without four-phonon scattering, and 11% lower in the relaxation-time approximation.", "Our own correction for the longest sound waves, which phono3py's mesh samples poorly, gives 5% of the conductivity.", "By the fitted force constants, the lowest optical mode at Γ is 50 cm⁻¹, moving the atoms mostly perpendicular to c, with 41% of its kinetic energy on In, 25% on As and 25% on Ge; and the lowest mode of the waves that double the cell, at A, is 21 cm⁻¹, moving the atoms mostly perpendicular to c, with 41% of its kinetic energy on In, 24% on As, 24% on Ge and 10% on S. Under 40 cm⁻¹ the fit can be off by tens of cm⁻¹, and can hide a weak instability. A mode can be low because its atoms are heavy, so these shares needn't show which atom is held most loosely.", "A separate calculation of its harmonic spectrum, by frozen waves, found no imaginary mode at its own wavevectors.", "The remaining notes are on the crystal's structure and ground state.", "At its size, the gap in r²SCAN+rVV10 is typically 20 to 40% too narrow, by our tests, and can be under half the real one."]}, "run_times": {"this_property": ["Drawing of randomly displaced supercells: 2 s on 4 vCPUs (AMD EPYC).", "r²SCAN+rVV10 single point, 58 runs: from 6 s (32 atoms, 12 k-points) to 15 s (32 atoms, 24 k-points) on 16 vCPUs (AMD EPYC), summing to 8.9 min.", "r²SCAN+rVV10 single point, 96 runs: from 11 s (16 atoms, 18 k-points) to 23 s (24 atoms, 12 k-points) on 4 vCPUs (AMD EPYC), summing to 27 min.", "r²SCAN DFPT permittivity and Born charges with their ground state (4 atoms, 243 k-points, 486-point k-mesh for the density and further k-points of its own for the field's response): 93 s on 4 vCPUs (AMD EPYC).", "phono3py and FourPhonon, phonon Boltzmann transport with three-phonon scattering and randomly sampled four-phonon processes, after a fit of force constants to given forces (4 atoms, 3,969 three-phonon q-points): 7.3 min on 16 vCPUs (AMD EPYC).", "Together these used 6.2 vCPU-hours."]}}